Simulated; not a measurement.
{"fragment": "AlCl2I", "formula": "AlCl2I", "face": "NiAl(110)", "about": "Part of a network of reactions for the thermal atomic layer deposition of NiAl on itself. The slab was cut from the crystal at rev-vdW-DF2's lattice (a = 2.881 Å), and is 6.2 Å thick, with its lowest 50% of atoms held and Al and Ni outermost. In rev-vdW-DF2 it had the lowest surface energy of 8 endings of 5 low-index faces that aren't polar, each in its smallest cell, at chemical potentials midway between those of the film's equilibria with its two neighbouring solids. In rev-vdW-DF2's tests of this slab with Cl, CO and an adatom, a finer k-mesh than the energies' moved an energy of adsorption by up to 0.02 eV (1.2%), a wider cell (where the site was the same) by 0.01 eV (1.1%), and more held layers by 0.04 eV (2.9%), where the percentages are of those energies' mean size.", "method": "Plane-wave PAW DFT. rev-vdW-DF2 made the structures and vibrations, from starts that learned potentials proposed, and r²SCAN+rVV10, optB88-vdW and RPBE are single points on those structures. optB88-vdW is close kin to rev-vdW-DF2, so their agreement shows little, and RPBE has no dispersion, so it binds large fragments too weakly. A star marks what is adsorbed. Each fragment is alone in its cell on a clean face, where a film that grows is crowded and rough. Energies are electronic, with no zero-point energy unless they say so. The slab is Al32Ni32, with its lowest 32 atoms held, in a cell of 0.94 nm² by 22.5 Å, with a dipole correction. Its k-mesh is 2×2 shifted for structures and 3×3 for energies, which are extrapolated from a Gaussian smearing of 0.2 eV. Each energy had a search for lower electronic states. rev-vdW-DF2's also tested for a magnet, and the other methods have spin only where it found one. Free molecules and solids were relaxed in rev-vdW-DF2 too, in cells and meshes of their own, and each method has one cutoff for them and the slab. Atoms count as bonded within 1.22 times the sum of their covalent radii plus 0.1 Å, and hollows of different stacking aren't told apart. Wavenumbers are with the slab held still, so by the reduced mass the stretch of a bond to one of its atoms is too low, by up to about half where that atom is much the lighter.", "search": "The learned potential PET-MAD relaxed 112 starts, which were made by docking it at random sites. It then tried 64 changes to the lowest. Another learned potential relaxed 144 more starts. DFT relaxed 6 of the proposed structures.", "known_errors": ["Against 9 binding energies of H, O and small molecules on Ru, Rh and Ir, derived from measurements, the mean absolute error was 0.33 eV (29% of the mean size) in rev-vdW-DF2, 0.49 (43%) in r²SCAN+rVV10, 0.33 (29%) in optB88-vdW and 0.29 (25%) in RPBE. In rev-vdW-DF2, all of them were too strong. RPBE's error is mostly that of NH₃ and two alkanes, which it binds too weakly or not at all. In rev-vdW-DF2, 7 differences between them of over 0.2 eV (0.61 on average) were 25% off, and 100% had the right sign. So rev-vdW-DF2 missed our pass mark (0.2 eV and 25%, with differences under 50% off and 85% right in sign). Trends between faces are barely tested. No measured case had a halogen, a precursor or a large ligand, or was on Mo or a compound.", "In all 26 whole reactions that were checked against tabulated enthalpies (of metal halides, carbonyls and RuO₄), all four methods put the way from the gaseous precursor to the film too far uphill, by a mean 1.6 to 1.9 eV a molecule (47% to 57% of the mean size). Their spread doesn't show this error, and how it's shared among the steps is unknown.", "A random 75 early fragments were searched again, about three times as hard and from another seed. In rev-vdW-DF2 that found a state over 0.1 eV lower (3% of a mean formation energy) in 6 of them, by at most 0.8 eV. The larger ones among them had had about 50 to 65 starts on PET-MAD, where later ones have 112."], "first_starts_that_became_something_else_on_PET-MAD": {"AlCl2* + I*": 51, "AlClI* + Cl*": 4, "AlCl* + Cl* + I*": 2}, "adsorption_energy_eV": {"reaction": "AlCl2I(g) → AlCl2I*", "rev-vdW-DF2": -1.83, "r²SCAN+rVV10": -1.98, "optB88-vdW": -1.83, "RPBE": -0.78, "range": "1.20 eV, 75% of their mean size (0.15 eV without RPBE)", "signs": "agree"}, "formation_energy_eV": {"reaction": "Al(solid) + 2 HCl(g) + HI(g) → AlCl2I* + 1.5 H2(g)", "rev-vdW-DF2": -4.73, "r²SCAN+rVV10": -5.0, "optB88-vdW": -5.0, "RPBE": -3.59, "range": "1.41 eV, 31% of their mean size (0.27 eV without RPBE)", "signs": "agree"}, "desorption": {"about": "Whole, by detailed balance with an ideal gas, assuming that every collision sticks with no barrier, on 15 sites a nm². It may react sooner. The adsorbate's atoms vibrate harmonically on a rigid slab, with imaginary modes and those under 50 cm⁻¹ raised to that, which understates the entropy of what is loosely bound.", "°C": [200, 300, 400], "rev-vdW-DF2_zero_point_change_on_adsorbing_eV": 0.01, "free_energy_of_adsorption_at_10_Pa_eV": {"rev-vdW-DF2": [-0.53, -0.27, -0.02], "r²SCAN+rVV10": [-0.68, -0.43, -0.17], "optB88-vdW": [-0.53, -0.28, -0.02], "RPBE": [0.52, 0.78, 1.03]}, "log10_rate_constant_per_s": {"rev-vdW-DF2": [-1.9, 1.3, 3.5], "r²SCAN+rVV10": [-3.6, -0.1, 2.4], "optB88-vdW": [-2.0, 1.3, 3.5], "RPBE": [9.3, 10.6, 11.4], "range": [12.9, 10.7, 9.0], "range_without_RPBE": [1.7, 1.4, 1.1]}}, "in_rev-vdW-DF2": {"bonded": "Al to 2 Al and 1 Ni; Cl to 1 Al; I to 1 Ni", "bonds_to_the_slab_Å": {"Al1–Ni(s)": [2.31], "Al1–Al(s)": [3.04, 3.11], "Cl3–Al(s)": [2.59], "I4–Ni(s)": [2.78]}, "own_bonds_Å": {"Al1–Cl2": 2.15, "Al1–Cl3": 2.23, "Al1–I4": 2.72}, "bader_charge_e": -0.07, "bader_charges_e": {"Al1": 2.1, "Cl2": -0.81, "Cl3": -0.84, "I4": -0.52}, "work_function_eV": {"clean": 4.89, "with_it": 5.21}, "d_band_centre_of_the_bonded_atoms_when_clean_eV": -1.53, "largest_move_of_a_slab_atom_Å": 0.16, "wavenumbers_cm-1": "16 32 41 56 68 95 106 122 181 247 385 477", "poses_and_their_eV_above_it_on_the_structures_mesh": [["Al to 2 Al and 1 Ni; Cl to 1 Al; I to 1 Ni", 0.0], ["Al to 1 Al and 1 Ni; Cl to 1 Al; I to 1 Al", 0.03]], "structure_Å": "Al1 0.00 0.00 2.06; Cl2 0.90 -1.57 3.21; Cl3 -2.11 0.30 2.73; I4 1.30 2.32 2.65; Al(s) -2.35 0.27 0.15; Al(s) 1.03 -2.12 0.03; Ni(s) 0.14 0.18 -0.24; Ni(s) 1.84 2.61 -0.05"}, "doubts": ["Some of these results are doubtful; see the notes after them."], "notes_on_the_results": {"doubts": ["It has a pose 0.21 eV lower in rev-vdW-DF2 that counts as broken, though its Al–I distance is only 3.42 Å, so its energy depends on where a bond is taken to end.", "In DFT 2 of its 6 starts didn't stay whole, and the lowest of those became AlCl2* + I*, so this minimum may be a high and short-lived one, whose energy is no guide to how strongly the face binds it."]}, "run_times": ["a search for a fragment's poses with the learned potential PET-MAD (68 atoms): 414 s on 16 vCPUs (AMD EPYC).", "relaxations with a learned potential, and not DFT (68 atoms): 22 s on one shared H100.", "rev-vdW-DF2 relaxation of a slab, 7 runs (64 to 68 atoms): 23 to 160 s each on 16 vCPUs (AMD EPYC).", "rev-vdW-DF2 single point on a slab, with a search for lower electronic states, 4 runs (64 to 68 atoms): 11 to 208 s each on 16 vCPUs (AMD EPYC).", "r²SCAN+rVV10 single point on a slab, with a search for lower electronic states, 2 runs (64 to 68 atoms): 71 to 112 s each on 16 vCPUs (AMD EPYC).", "optB88-vdW single point on a slab, with a search for lower electronic states, 2 runs (64 to 68 atoms): 18 to 44 s each on 16 vCPUs (AMD EPYC).", "RPBE single point on a slab, with a search for lower electronic states, 2 runs (64 to 68 atoms): 17 to 38 s each on 16 vCPUs (AMD EPYC).", "rev-vdW-DF2 force constants of an adsorbate by finite differences in the DFT code (68 atoms): 304 s on 16 vCPUs (AMD EPYC)."]}